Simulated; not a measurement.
{"formula": "BaLaMn2O6", "space_group": "P4/mmm", "property": "Bader charges", "method": {"name": "r²SCAN+U (U = 1.7 eV on Mn), with Bader's analysis of the density", "program": "our DFT code", "known_error": "In our tests on over 100 crystals, our DFT code's and VASP's mean charges of an element differed by 0.01 e in the median, and by about 0.3 e at most, in perchlorates, where our DFT code's match a calculation with all the electrons."}, "notes": ["A Bader charge is not an oxidation state: in a salt it's usually smaller, and in an alloy it also counts how the atoms share the space.", "Our own script averages the atoms' charges, and gives any maximum of the density on a bond between two like atoms of a non-metal or metalloid to those atoms.", "Electrons between the atoms, as in an electride, count as an atom's unless the density has a maximum there.", "The remaining notes are on the crystal's structure and ground state.", "r²SCAN+U can choose the wrong magnetic order, or give one to a crystal that really has none."], "caution": "The crystal's structure or ground state is in some doubt; see the notes after the results.", "values": {"mean_charges_e": {"Ba": 1.57, "La": 2.18, "Mn": 1.89, "O": -1.26}, "mean_basin_volumes_Å3": {"Ba": 20.2, "La": 17.0, "Mn": 7.0, "O": 11.4}}, "structure": {"cell": {"a": 3.914, "c": 7.815}, "sites": [["Ba", "1a", 0, 0, 0], ["La", "1b", 0, 0, 0.5], ["Mn", "2h", 0.5, 0.5, 0.252], ["O", "1c", 0.5, 0.5, 0], ["O", "1d", 0.5, 0.5, 0.5], ["O", "4i", 0, 0.5, 0.2691]], "relaxed_in": "r²SCAN+U (U = 1.7 eV on Mn)", "starting_structure": "a calculated one from the Materials Project"}, "ground_state": {"method": "r²SCAN+U", "program": "our DFT code", "energy_above_hull_meV_per_atom": 0, "magnetic_order": "ferromagnetic"}, "notes_on_the_results": {"notes": ["The remaining notes are on the crystal's structure and ground state.", "The Mn ions lie on a symmetry axis and, by a rough count from the net moment, may have their d level partly filled, and no run started from a Jahn–Teller distortion that alternates from ion to ion. So r²SCAN+U could have missed a gap that needs such a distortion, or an order of the orbitals or charges.", "The crystal comes out as a metal with its U, which suits insulators: a U favours moments, and an order of charges or orbitals that would open a gap can be missed."]}, "run_times": {"this_property": ["Our DFT code, r²SCAN+U single point with Bader charges (10 atoms, 810 k-points, spin-polarised): 26 s on 16 vCPUs (AMD EPYC)."]}}